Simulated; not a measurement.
{"formula": "CmNi2Pt3", "space_group": "P6/mmm", "property": "electric field gradients and quadrupole couplings", "method": {"name": "r²SCAN", "program": "our DFT code", "known_error": "These runs use our DFT code's usual PAW data, as the ground state did."}, "notes": ["The gradients are for atoms at rest. Vzz is the tensor's principal value of largest size. A coupling is the size of eQVzz/h, for the isotope's tabulated quadrupole moment Q (Stone, IAEA, INDC(NDS)-0833, 2021).", "Spin–orbit coupling is left out, which can move the gradients at and beside Cm and Pt. In our tests it moved some heavy elements' by next to nothing, and Bi's in Bi₂Se₃ by over half.", "We haven't compared a gradient at Pt with measurement, so the known error doesn't cover it.", "The gradients are those of the magnetic state, whose order, uneven filling of the orbitals or slight distortion can give a site a gradient or an asymmetry that the structure's symmetry forbids. Where it makes a site's atoms differ, the largest is given. An NQR line leaves out the hyperfine field of that order, which would split it.", "The remaining notes are on the crystal's structure and ground state.", "Nearly all the compounds of Cm from which the hull is built are copies of like elements' compounds, so a missing competing phase is likelier than usual.", "r²SCAN can choose the wrong magnetic order in a metal."], "caution": "Some of these results are doubtful; see the notes after them.", "structure": {"cell": {"a": 5.303, "c": 4.037}, "sites": [["Cm", "1a", 0, 0, 0], ["Ni", "2c", "1/3", "2/3", 0], ["Pt", "3g", 0.5, 0, 0.5]], "relaxed_in": "r²SCAN", "starting_structure": "a guess, made by putting other elements into another crystal's structure, with its cell estimated from like compounds, by learned potentials and a fit to DFT's volumes"}, "values": {"sites": {"Cm": {"Vzz_1e21_V_per_m2": null}, "Ni": {"Vzz_1e21_V_per_m2": 1.07, "asymmetry": 0.0, "isotope": "61Ni", "quadrupole_coupling_size_MHz": 4.2, "highest_NQR_line_MHz": 2.1}, "Pt": {"Vzz_1e21_V_per_m2": -23.9, "asymmetry": 0.35, "Vzz_axis": "at right angles to c"}}}, "ground_state": {"method": "r²SCAN", "program": "our DFT code", "energy_above_hull_meV_per_atom": 9, "magnetic_order": "ferromagnetic", "kind_of_order_is_decided_in_this_method": false}, "notes_on_the_results": {"notes": ["In 10²¹ V/m², Vzz comes out as +23.4 (asymmetry 0.00) at Cm. That isn't given as a value, since the f shell may be partly filled, and this calculation can't be relied on for which of its orbitals are filled.", "By Löwdin's projections in our DFT code, Pt's d orbitals hold 8.97 electrons, and dxy + dx²−y² − (dxz + dyz)/2 − dz² is +0.15, with z along the axis of Vzz. These counts move charge from anions to cations, so they compare only between sites with like neighbours, and to about 0.03 electron. A positive imbalance makes Vzz more positive, but uneven p orbitals, which aren't counted, often outweigh it.", "The gradient at Pt is what is left of large parts that cancel.", "The gradient at Ni is less sure than the known error says. In our repeats of gradients over 0.3 × 10²¹ V/m² that passed our other checks, our DFT code's and VASP's sizes differed by over a quarter at 17 of 48 sites of Ni, against 4% of the sites of most other elements.", "At Ni, a coarser mesh of k-points may change the gradient by up to a quarter, or by 0.04 × 10²¹ V/m² where it is small.", "The remaining notes are on the crystal's structure and ground state.", "The magnetic order is undecided, since the lowest states are too close to rank with confidence."]}, "run_times": {"this_property": ["Our DFT code, r²SCAN single point with electric field gradients (6 atoms, 5,120 k-points, spin-polarised): 4.0 min on 4 vCPUs (Intel Xeon).", "Our DFT code, r²SCAN single point with electric field gradients on a coarser k-mesh as a check (6 atoms, 2,304 k-points, spin-polarised): 1.8 min on 4 vCPUs (Intel Xeon).", "Our DFT code, r²SCAN single point (6 atoms, 12×12×12 k-mesh, spin-polarised): 57 s on 4 vCPUs (AMD EPYC).", "Together these used 27 vCPU-minutes."]}}